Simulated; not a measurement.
{"material": "ZrO2 with Sc on 6.25% of the cation sites and Mo on 3.12% of the cation sites, stress-free", "series": ["Fluorite oxides with 2 Sc on cation sites and 1 Mo on cation sites, in a cell of 32 formula units, stress-free: the host changes", "ZrO2 with 2 X on cation sites and 1 Mo on cation sites, in a cell of 32 formula units, stress-free: the element X changes", "ZrO2 with 2n Sc on cation sites and n Mo on cation sites, in a cell of 32 formula units, stress-free: the number n changes"], "method": "Plane-wave PAW DFT in our DFT code, with static nuclei, in a neutral periodic cell of 32 formula units, Zr29Sc2MoO64. Structures were searched with the learned potential PET-MAD, which also proposed the steps, and relaxed on r²SCAN+rVV10's forces at the k-point (¼, ¼, ¼). Values in r²SCAN, PBEsol and LDA are each relaxed again in that functional, on its own lattice, and HSE06's are single points on the r²SCAN+rVV10 structures. Energies, gaps and charges are taken on four k-points that include Γ, after a search for lower electronic states, which also tries spin in the main method, and in the others if the gap is narrow. A gap is between the last filled and the first empty level there, a defect's included. The smooth cutoff is centred at 570 eV, or 510 eV in HSE06. The cell's edges are free and its angles held. The polar phase's long axis is a, its polar and spacer layers alternate along b, and its polar axis is c. Space groups are those of the pure oxides. The starting state was tested for a plateau by relaxing its atoms further, towards 0.001 eV/Å, and then its cell if they moved, and any fall of over 0.5 meV per formula unit was kept. The reversed states and any minimum on a route weren't tested so. The cations are in one fixed quasi-random arrangement. Coordinations are Hoppe's effective ones, with their weighted bond lengths. The dopants' and vacancies' sites aren't searched again in the reversed state, so it can differ in energy. Uniform reversal is a climbing elastic band on which the rows of anions along c are held in step, as is the ions' net shift along a and b. The atoms are otherwise free. A barrier is its top over the starting state. That top wasn't tested for a second unstable direction, so a lower way may lie beside it. The polarisation is half the charge that a reversal moves along c, by Berry phases. Those phases, and the images' and the reversed state's energies, are at (¼, ¼, ¼). The steepest slope is the field along c at which the band's own path would run downhill throughout. Nothing is relaxed in a field, so it only estimates the intrinsic coercive field. Real films switch by nuclei and moving walls, at lower fields. The free path holds no atoms, and its barrier depends on the cell's size. It was searched with PET-MAD, on which its way between the saddles rests. The other methods have only the saddle that is highest in the main one.", "known_errors": ["The checks against measurements give mean differences, for r²SCAN+rVV10 unless another method is named. Our marks were set beforehand. A value's is in brackets, and changes between compositions or stresses have to be within 50% of their size, with 80% going the right way.", "The polarisation by the tetragonal route, against spontaneous ones inferred from Y-doped HfO2 films: 12% off on 3 values (mark 20%). This met our marks.", "That polarisation, against √3 times the remanent one of (111) HfO2 films with Ce, Y or Zr: 2.1 times as large on 5 values (mark 20%); the changes are 46% off; 2 of 2 go the right way. This missed our marks. A remanent value counts only the part of a film that is polar and switches.", "The steepest slope of a uniform reversal's energy against its polarisation, on the route where it's least, against the coercive fields along c of (111) HfO2 films with Ce, Y or Zr: 7.7 times as large on 5 values (mark 50%). This missed our marks. Films switch by nuclei and moving walls.", "Barriers have no measured values. Other dopants weren't checked, nor the effects of vacancies or strain.", "VASP's r²SCAN+rVV10 differs by 4% on 22 barriers (of 74 meV per formula unit on average).", "In undoped crystals, on 24 barriers (of 106 meV per formula unit on average), the differences from the RPA are 5% for r²SCAN+rVV10, 7% for r²SCAN, 5% for PBEsol, 9% for LDA and 12% for HSE06.", "The free path is searched twice, the second time harder, and the lower sound one is kept. ", "Our DFT code warns that the Berry phases' mesh is coarse, but 2×2×4 k-points changed 15 polarisations by 0.3% at most.", "Another quasi-random arrangement of the dopants changed 48 uniform barriers by 11% on average, and 37 meV per formula unit at most."], "doubts": ["Some of these results are doubtful; see the notes after them."], "starting_state": {"r²SCAN+rVV10": {"a_b_c_A": [5.268, 5.049, 5.076], "volume_per_cation_site_A3": 33.75, "by_element": {"Sc": {"coordination": 6.4, "bond_A": 2.15, "bader_charge_e": 2.13}, "Zr": {"coordination": 6.7, "bond_A": 2.143, "bader_charge_e": 2.69}, "Mo": {"coordination": 5.8, "bond_A": 1.946, "bader_charge_e": 2.85}, "O": {"coordination": 3.3, "bond_A": 2.131, "bader_charge_e": -1.33}}, "mean_anion_shifts_from_fluorite_A": {"tetragonal_along_a": 0.362, "polar_along_c": 0.281, "antipolar_along_c": 0.278}}, "gap_eV": {"r²SCAN+rVV10": 2.24, "HSE06": 3.23}}, "uniform_reversal": {"by the tetragonal structure": {"motion": "The threefold oxygens go back through their fluorite sites, and the same layers end polar.", "barrier_meV_per_formula_unit": {"r²SCAN+rVV10": 33.4, "r²SCAN": 30.7, "PBEsol": 33.7, "LDA": 33.6, "HSE06": 29.2}, "polarisation_uC_per_cm2": {"r²SCAN+rVV10": 53.2, "r²SCAN": 50.3, "PBEsol": 53.8, "LDA": 56.4}, "steepest_slope_as_a_field_there_and_back_MV_per_cm": {"r²SCAN+rVV10": [8.7, 9.0], "r²SCAN": [8.1, 8.2], "PBEsol": [8.8, 9.0], "LDA": [9.6, 10.2]}, "reversed_state's_energy_meV_per_formula_unit": {"r²SCAN+rVV10": -0.8, "r²SCAN": -0.3, "PBEsol": -0.6, "LDA": -1.1}, "r²SCAN+rVV10": {"tetragonal_minimum": "yes", "anions'_mean_travel_against_the_cations_A": 0.568, "effective_charge_of_an_anion_over_that_travel_e": -1.97, "images": {"charge_switched_uC_per_cm2": [0.0, 8.0, 15.3, 22.1, 28.6, 40.1, 52.8, 65.7, 77.2, 83.9, 90.8, 98.2, 106.3], "energy_meV_per_formula_unit": [0.0, 5.9, 18.6, 29.0, 32.5, 24.2, 14.5, 24.7, 33.5, 30.1, 19.2, 5.7, -0.8], "largest_force_left_eV_per_A": 0.06}}, "top": {"r²SCAN+rVV10": {"a_b_c_A": [5.248, 5.081, 5.089], "volume_per_cation_site_A3": 33.92, "by_element": {"Sc": {"coordination": 6.0, "bond_A": 2.139, "bader_charge_e": 2.14}, "Zr": {"coordination": 6.3, "bond_A": 2.135, "bader_charge_e": 2.69}, "Mo": {"coordination": 4.5, "bond_A": 1.854, "bader_charge_e": 2.84}, "O": {"coordination": 3.1, "bond_A": 2.119, "bader_charge_e": -1.33}}, "mean_anion_shifts_from_fluorite_A": {"tetragonal_along_a": 0.315, "polar_along_c": -0.127, "antipolar_along_c": -0.105}}, "gap_eV": {"r²SCAN+rVV10": 2.55, "HSE06": 3.55}}}, "with the layers changing roles": {"motion": "The spacer layers turn polar as the polar ones turn into spacers. Halfway is the Pbcn structure, or the tetragonal one where the antipolar shift vanishes.", "barrier_meV_per_formula_unit": {"r²SCAN+rVV10": 92.2, "r²SCAN": 64.2, "PBEsol": 91.0, "HSE06": 46.8}, "HSE06_along_the_band": {"about": "The r²SCAN+rVV10 top is image 6, where the start is 0. HSE06 was run on each inner image whose r²SCAN+rVV10 energy over the start is positive and exceeds 80% of HSE06's at that top, and its highest counts as its top. Its own path wasn't relaxed.", "energy_by_image_meV_per_formula_unit": {"2": 21.0, "3": 38.3, "4": 39.9, "5": 29.4, "6": 23.9, "7": 29.0, "8": 33.5, "9": 46.8, "10": 29.3}}, "another_way": "In r²SCAN+rVV10 this band keeps an antipolar shift halfway, as the Pbcn structure does. A second band to the same state, begun by the tetragonal structure, has a barrier of 36.9 meV per formula unit. So this route's other values aren't for the lowest way to that state.", "polarisation_uC_per_cm2": {"r²SCAN+rVV10": 53.0, "r²SCAN": 50.2, "PBEsol": 53.7, "LDA": 56.3}, "steepest_slope_as_a_field_there_and_back_MV_per_cm": {"r²SCAN": [11.4, 10.0], "PBEsol": [14.3, 12.7]}, "reversed_state's_energy_meV_per_formula_unit": {"r²SCAN+rVV10": 1.9, "r²SCAN": 2.5, "PBEsol": 1.9, "LDA": 1.2}, "no_field": "In r²SCAN+rVV10 and LDA the band takes another way, or is too irregular for one.", "antipolar_shift_near_halfway_A": {"r²SCAN+rVV10": 0.34, "r²SCAN": 0.35, "PBEsol": 0.34, "LDA": 0.01}, "r²SCAN+rVV10": {"anions'_mean_travel_against_the_cations_A": 0.566, "effective_charge_of_an_anion_over_that_travel_e": -1.97, "images": {"charge_switched_uC_per_cm2": [0.0, 10.9, 22.8, 33.4, 42.4, 50.4, 50.8, 53.9, 50.5, 64.0, 80.0, 94.9, 106.1], "energy_meV_per_formula_unit": [0.0, 10.9, 41.1, 72.8, 89.2, 91.7, 92.3, 92.0, 91.6, 84.1, 47.8, 13.4, 1.9], "largest_force_left_eV_per_A": 0.07}}, "top": {"r²SCAN+rVV10": {"a_b_c_A": [5.679, 4.976, 5.2], "volume_per_cation_site_A3": 36.74, "by_element": {"Sc": {"coordination": 5.9, "bond_A": 2.108, "bader_charge_e": 2.14}, "Zr": {"coordination": 5.7, "bond_A": 2.092, "bader_charge_e": 2.7}, "Mo": {"coordination": 5.3, "bond_A": 1.893, "bader_charge_e": 2.9}, "O": {"coordination": 2.8, "bond_A": 2.08, "bader_charge_e": -1.33}}, "mean_anion_shifts_from_fluorite_A": {"tetragonal_along_a": 0.565, "polar_along_c": 0.011, "antipolar_along_c": 0.366}}, "gap_eV": {"r²SCAN+rVV10": 2.77, "HSE06": 3.78}}}, "across the cation planes": {"motion": "The threefold oxygens go on through a plane of cations, by the Pbcm structure. That moves charge the opposite way to the other two routes.", "barrier_meV_per_formula_unit": {"r²SCAN+rVV10": 127.3, "r²SCAN": 140.5, "PBEsol": 131.9, "LDA": 128.0, "HSE06": 161.0}, "polarisation_uC_per_cm2": {"r²SCAN+rVV10": 67.5, "r²SCAN": 69.6, "PBEsol": 67.4, "LDA": 66.8}, "steepest_slope_as_a_field_there_and_back_MV_per_cm": {"r²SCAN+rVV10": [13.7, 13.7], "r²SCAN": [14.6, 14.6], "PBEsol": [14.4, 14.5], "LDA": [14.5, 14.5]}, "reversed_state's_energy_meV_per_formula_unit": {"r²SCAN+rVV10": 2.0, "r²SCAN": 2.6, "PBEsol": 2.0, "LDA": 1.4}, "r²SCAN+rVV10": {"anions'_mean_travel_against_the_cations_A": 0.703, "effective_charge_of_an_anion_over_that_travel_e": -2.02, "images": {"charge_switched_uC_per_cm2": [0.0, 8.7, 18.8, 32.2, 48.9, 67.8, 86.2, 102.7, 116.0, 126.2, 134.9], "energy_meV_per_formula_unit": [0.0, 7.5, 30.0, 68.0, 108.9, 127.3, 110.1, 70.8, 32.9, 9.8, 2.0], "largest_force_left_eV_per_A": 0.04}}, "top": {"r²SCAN+rVV10": {"a_b_c_A": [5.286, 4.996, 4.982], "volume_per_cation_site_A3": 32.89, "by_element": {"Sc": {"coordination": 5.8, "bond_A": 2.122, "bader_charge_e": 2.12}, "Zr": {"coordination": 6.2, "bond_A": 2.129, "bader_charge_e": 2.67}, "Mo": {"coordination": 5.6, "bond_A": 1.92, "bader_charge_e": 2.84}, "O": {"coordination": 3.0, "bond_A": 2.104, "bader_charge_e": -1.32}}, "mean_anion_shifts_from_fluorite_A": {"tetragonal_along_a": 0.368, "polar_along_c": 0.622, "antipolar_along_c": 0.622}}, "gap_eV": {"r²SCAN+rVV10": 2.24, "HSE06": 3.19}}}}, "easiest_uniform_route": {"r²SCAN+rVV10": "by the tetragonal structure", "PBEsol": "by the tetragonal structure", "HSE06": "by the tetragonal structure", "note": "r²SCAN+rVV10 counts the second band with the layers changing roles. The other methods have only the first bands."}, "lowest_free_path_found": {"search": "PET-MAD relaxed 14 paths, towards 3 reversed states. The one that was kept, by its r²SCAN+rVV10 top, began as the route by the tetragonal structure, taken as a moving front. It has 3 high summits in PET-MAD, of which r²SCAN+rVV10 refined 1. No path began from the second, lower band with the layers changing roles, which might have led to a lower one.", "barrier_meV_per_formula_unit": {"r²SCAN+rVV10": 30.2, "r²SCAN": 26.9, "PBEsol": 30.3, "LDA": 30.5, "HSE06": 23.9}, "r²SCAN+rVV10": {"barrier_eV_per_cell": 0.97, "barrier_over_the_lowest_uniform_one": 0.9, "rows_of_oxygen_at_the_top": {"under a fifth of the way": 0, "on their way": 7, "over four fifths of the way": 1}}, "top": {"r²SCAN+rVV10": {"a_b_c_A": [5.257, 5.083, 5.089], "volume_per_cation_site_A3": 33.99, "by_element": {"Sc": {"coordination": 6.1, "bond_A": 2.147, "bader_charge_e": 2.14}, "Zr": {"coordination": 6.3, "bond_A": 2.134, "bader_charge_e": 2.69}, "Mo": {"coordination": 4.9, "bond_A": 1.868, "bader_charge_e": 2.87}, "O": {"coordination": 3.1, "bond_A": 2.119, "bader_charge_e": -1.33}}, "mean_anion_shifts_from_fluorite_A": {"tetragonal_along_a": 0.325, "polar_along_c": -0.13, "antipolar_along_c": -0.115}}, "gap_eV": {"r²SCAN+rVV10": 2.67, "HSE06": 3.68}}}, "changes": {"from": "ZrO2, stress-free", "the barrier to uniform reversal by the tetragonal structure, in meV per formula unit": {"r²SCAN+rVV10": -8.8, "r²SCAN": -10.1, "PBEsol": -7.8, "LDA": -5.4, "HSE06": -11.9, "methods_agree_on_the_sign": "yes"}, "the barrier to uniform reversal with the layers changing roles, in meV per formula unit": {"r²SCAN+rVV10": -16.9, "r²SCAN": -15.0, "PBEsol": -17.0, "HSE06": -12.7, "methods_agree_on_the_sign": "yes among these, but there is no value in LDA", "note": "The other case's record lists a doubt on this."}, "the barrier to uniform reversal across the cation planes, in meV per formula unit": {"r²SCAN+rVV10": -1.8, "r²SCAN": -1.9, "PBEsol": -2.9, "LDA": -2.7, "HSE06": -2.8, "methods_agree_on_the_sign": "too close to tell"}, "the barrier on the lowest free path found, in meV per formula unit": {"r²SCAN+rVV10": -12.0, "r²SCAN": -13.9, "PBEsol": -11.3, "LDA": -7.8, "HSE06": -17.0, "methods_agree_on_the_sign": "yes", "note": "The two paths differ in kind, as only one has its rows in step at its top."}, "the polarisation that reverses by the tetragonal structure, in μC/cm²": {"r²SCAN+rVV10": -0.5, "r²SCAN": -1.4, "PBEsol": -0.7, "LDA": 0.0, "methods_agree_on_the_sign": "too close to tell"}, "the polarisation that reverses across the cation planes, in μC/cm²": {"r²SCAN+rVV10": 1.0, "r²SCAN": 1.8, "PBEsol": 1.2, "LDA": 0.7, "methods_agree_on_the_sign": "yes"}}, "r²SCAN+rVV10_structure_at_the_top_by_the_tetragonal_structure": {"cell_A": [[10.496, 0.0, 0.0], [0.0, 10.163, 0.0], [0.0, 0.0, 10.177]], "fractional_positions": {"Sc": "0.9932 0.9959 0.0288; 0.4972 0.5048 0.5309", "Zr": "0.9938 0.0049 0.5238; 0.9970 0.2422 0.2664; 0.0078 0.2413 0.7785; 0.9899 0.4944 0.0233; 0.9892 0.5091 0.5293; 0.0049 0.7529 0.2760; 0.0067 0.7433 0.7855; 0.2596 0.0083 0.2789; 0.2556 0.0004 0.7800; 0.2388 0.2409 0.0247; 0.2431 0.2442 0.5356; 0.2573 0.5014 0.7768; 0.2514 0.7502 0.0257; 0.2341 0.7472 0.5309; 0.4919 0.0077 0.0271; 0.4914 0.0035 0.5271; 0.5106 0.2507 0.2809; 0.5039 0.2525 0.7747; 0.5010 0.5054 0.0223; 0.5150 0.7492 0.2753; 0.5019 0.7451 0.7719; 0.7570 0.0027 0.2739; 0.7571 0.0040 0.7759; 0.7407 0.2439 0.0247; 0.7418 0.2449 0.5293; 0.7604 0.5052 0.2773; 0.7538 0.5030 0.7736; 0.7469 0.7538 0.0201; 0.7394 0.7467 0.5288", "Mo": "0.2689 0.5044 0.2783", "O": "0.1439 0.1115 0.1528; 0.1034 0.1368 0.4041; 0.1446 0.1131 0.6518; 0.1055 0.1139 0.9027; 0.0834 0.3479 0.1171; 0.1797 0.3857 0.3685; 0.0873 0.3563 0.6187; 0.1599 0.3568 0.8729; 0.1679 0.6013 0.1644; 0.0996 0.6303 0.4079; 0.1403 0.6129 0.6557; 0.1064 0.6147 0.9109; 0.0931 0.8438 0.1221; 0.1592 0.8752 0.3844; 0.0814 0.8558 0.6284; 0.1639 0.8530 0.8736; 0.3943 0.1439 0.1463; 0.3548 0.1406 0.3987; 0.3921 0.1342 0.6483; 0.3529 0.1272 0.8992; 0.3297 0.3995 0.1436; 0.4200 0.4020 0.3747; 0.3431 0.3832 0.6400; 0.4050 0.3793 0.8967; 0.4066 0.6391 0.1413; 0.3429 0.6344 0.3817; 0.3878 0.6377 0.6392; 0.3563 0.6283 0.8939; 0.3390 0.8962 0.1306; 0.4134 0.8885 0.3790; 0.3337 0.8916 0.6290; 0.4081 0.8818 0.8862; 0.6427 0.1184 0.1498; 0.6034 0.1163 0.4010; 0.6422 0.1162 0.6507; 0.6015 0.1217 0.8994; 0.5848 0.3631 0.1304; 0.6714 0.3558 0.3753; 0.5916 0.3617 0.6321; 0.6563 0.3679 0.8840; 0.6565 0.6205 0.1461; 0.6026 0.6171 0.3980; 0.6417 0.6193 0.6512; 0.6040 0.6211 0.8966; 0.5923 0.8662 0.1287; 0.6638 0.8612 0.3789; 0.5832 0.8605 0.6275; 0.6580 0.8646 0.8774; 0.8900 0.1265 0.1463; 0.8526 0.1344 0.3963; 0.8955 0.1369 0.6453; 0.8532 0.1349 0.8941; 0.8368 0.3816 0.1315; 0.9257 0.3949 0.3738; 0.8363 0.3944 0.6243; 0.9083 0.3860 0.8755; 0.9093 0.6218 0.1548; 0.8518 0.6351 0.4025; 0.8909 0.6381 0.6530; 0.8543 0.6275 0.9021; 0.8444 0.8777 0.1385; 0.9129 0.8936 0.3782; 0.8330 0.8966 0.6237; 0.9062 0.8826 0.8833"}}, "notes_on_the_results": {"doubts": ["In LDA the band with the layers changing roles settled on another way than in r²SCAN+rVV10, so its top (34.7 meV per formula unit) isn't counted as this route's barrier.", "In r²SCAN+rVV10 the band with the layers changing roles turns sharply at its highest image, which thus wasn't climbing when the band ended. So that barrier is only that image's height, and may be no saddle's."]}, "run_times": ["tighter r²SCAN+rVV10 relaxations of the phases in our DFT code, 12 runs (96 atoms): 47 to 82 s each on 8 vCPUs (AMD EPYC 9755, AMD EPYC 9845).", "one route's r²SCAN+rVV10 relaxations and elastic bands in our DFT code, with starts and steps from PET-MAD, 4 runs (96 atoms): 661 to 1,271 s each on 8 vCPUs (AMD EPYC 9755).", "a search for paths with PET-MAD, and its r²SCAN+rVV10 saddles in our DFT code, 2 runs (96 atoms): 686 to 1,299 s each on 16 vCPUs (Intel Xeon 6975P-C).", "r²SCAN+rVV10 single points in our DFT code, with a search for lower electronic states and Bader charges (96 atoms): 1,416 s on 8 vCPUs (AMD EPYC 9755).", "the phases, bands and saddle relaxed again in r²SCAN, in our DFT code, with steps from PET-MAD (96 atoms): 1,792 s on 8 vCPUs (AMD EPYC 9755).", "tighter r²SCAN relaxations of the phases in our DFT code (96 atoms): 261 s on 8 vCPUs (AMD EPYC 9755).", "r²SCAN single points in our DFT code, with a search for lower electronic states (96 atoms): 769 s on 8 vCPUs (AMD EPYC 9755).", "the phases, bands and saddle relaxed again in PBEsol, in our DFT code, with steps from PET-MAD (96 atoms): 1,632 s on 8 vCPUs (AMD EPYC 9755).", "tighter PBEsol relaxations of the phases in our DFT code (96 atoms): 172 s on 8 vCPUs (AMD EPYC 9755).", "PBEsol single points in our DFT code, with a search for lower electronic states (96 atoms): 169 s on 8 vCPUs (AMD EPYC 9755).", "the phases, bands and saddle relaxed again in LDA, in our DFT code, with steps from PET-MAD (96 atoms): 2,251 s on 8 vCPUs (AMD EPYC 9755).", "tighter LDA relaxations of the phases in our DFT code (96 atoms): 128 s on 8 vCPUs (AMD EPYC 9755).", "LDA single points in our DFT code, with a search for lower electronic states (96 atoms): 152 s on 8 vCPUs (AMD EPYC 9755).", "HSE06 single points in our DFT code, with a search for lower electronic states, 2 runs (96 atoms): 57 to 82 s each on one H100.", "r²SCAN+rVV10 single points in our DFT code, with a search for lower electronic states and Berry phases (96 atoms): 2,004 s on 8 vCPUs (AMD EPYC 9755).", "r²SCAN single points in our DFT code, with a search for lower electronic states and Berry phases (96 atoms): 3,259 s on 8 vCPUs (AMD EPYC 9755).", "PBEsol single points in our DFT code, with a search for lower electronic states and Berry phases (96 atoms): 409 s on 8 vCPUs (AMD EPYC 9755).", "LDA single points in our DFT code, with a search for lower electronic states and Berry phases (96 atoms): 429 s on 8 vCPUs (AMD EPYC 9755).", "r²SCAN+rVV10 single points in our DFT code, with a search for lower electronic states, 3 runs (96 atoms): 155 to 255 s each on 8 vCPUs (AMD EPYC 9755, AMD EPYC 9845)."]}